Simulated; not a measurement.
{"formula": "NaPb2Cl5", "space_group": "Cmcm", "property": "orbital make-up of the electronic states", "method": {"name": "r²SCAN+rVV10, with Löwdin's projections of the states", "program": "our DFT code", "known_error": "In our tests on 61 crystals, our DFT code and VASP agreed within 0.05 eV on a centre and 1 point on a share nine times in ten, but another choice of orbitals often changes a share by 10 to 60% of itself, and typically moves a centre by 0.1 eV, or by 0.3 for an early metal's d and 0.7 for a metal's p."}, "notes": ["Our DFT code projects the states on free atoms' orbitals, made orthogonal by Löwdin's method, and our own script averages over energy, so counts and shares are approximate.", "A shell's centre is the mean energy of the middle 80% of its filled states, over all its element's atoms, and its marks are the means around their 10% and 90% points. Its count includes its share of the bonds, so a formally empty shell has one too.", "Energies are from the valence-band top, and states are counted down to −17 eV. A shell may have gaps between its marks, so its centre is a mean and needn't be a level. Weight in a distant band can pull a mark far out, and the centre too.", "The shares of the highest filled and the lowest empty state are means over any states that are degenerate with them. Those within 0.3 eV can differ, since a flatter band nearby can outweigh that state.", "The rest of the states lies in shells that aren't named, such as most elements' outer s, or in no orbital, as between the atoms. Most metals' empty p shells aren't projected on, so their neighbours' counts and shares take in part of that weight.", "These states are calculated without spin–orbit coupling, which would split Pb 6p.", "The remaining notes are on the crystal's structure and ground state.", "Without spin–orbit coupling, the gap in r²SCAN+rVV10 of a halide of Tl or Pb is typically about 10% too narrow.", "With spin–orbit coupling a gap in r²SCAN+rVV10 is usually too narrow, so it needn't be nearer the real one than the gap without."], "structure": {"cell": {"a": 5.699, "b": 13.339, "c": 13.936}, "sites": [["Na", "4c", 0, 0.2107, 0.25], ["Pb", "8f", 0, 0.1439, 0.5642], ["Cl", "4c", 0, 0.7546, 0.25], ["Cl", "8f", 0, 0.0544, 0.1206], ["Cl", "8f", 0, 0.3235, 0.0738]], "relaxed_in": "r²SCAN+rVV10", "starting_structure": "a calculated one from the Alexandria database"}, "values": {"filled_shells": {"Pb 6s": {"electrons_per_atom": 2.0, "centre_eV": -6.1, "lower_mark_eV": -8.0, "upper_mark_eV": -0.6}, "Pb 6p": {"electrons_per_atom": 1.2, "centre_eV": null, "lower_mark_eV": null, "upper_mark_eV": -2.0}, "Cl 3p": {"electrons_per_atom": 5.5, "centre_eV": -2.01, "lower_mark_eV": -3.4, "upper_mark_eV": -1.0}}, "shares_within_0.3_eV_of_the_valence_band_top_percent": {"Cl 3p": 74, "Pb 6s": 24, "Pb 6p": 1, "the rest": 1}, "shares_within_0.3_eV_of_the_conduction_band_bottom_percent": {"Pb 6p": 81, "Cl 3p": 6, "the rest": 13}, "shares_of_the_highest_filled_state_percent": {"Cl 3p": 75, "Pb 6s": 25, "the rest": 1}, "shares_of_the_lowest_empty_state_percent": {"Pb 6p": 85, "Cl 3p": 2, "the rest": 13}}, "ground_state": {"method": "r²SCAN+rVV10", "program": "our DFT code", "energy_above_hull_meV_per_atom": 97, "magnetic_order": "none"}, "notes_on_the_results": {"notes": ["Part of Pb 6p lies far down, among the s bands, which pull its lower mark down to −14.3 eV, and can pull its centre too, which comes out at −4.58 eV, so neither is given as a value.", "The remaining notes are on the crystal's structure and ground state.", "Another structure of this formula, one built by analogy in space group I4/mcm, lies 24 meV per atom below the crystal."]}, "run_times": {"this_property": ["Our DFT code, r²SCAN+rVV10 single point with density of states (16 atoms, 75 k-points, 484-point k-mesh for the density of states): 19 s on 16 vCPUs (AMD EPYC)."]}}